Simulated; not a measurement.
{"formula": "Sc3Fe7Ga2", "space_group": "R-3m", "property": "orbital make-up of the electronic states", "method": {"name": "r²SCAN, with Löwdin's projections of the states", "program": "our DFT code", "known_error": "In our tests on 61 crystals, our DFT code and VASP agreed within 0.05 eV on a centre and 1 point on a share nine times in ten, but another choice of orbitals often changes a share by 10 to 60% of itself, and typically moves a centre by 0.1 eV, or by 0.3 for an early metal's d and 0.7 for a metal's p."}, "notes": ["Our DFT code projects the states on free atoms' orbitals, made orthogonal by Löwdin's method, and our own script averages over energy, so counts and shares are approximate.", "A shell's centre is the mean energy of the middle 80% of its filled states, over all its element's atoms, and its marks are the means around their 10% and 90% points. Its count includes its share of the bonds, so a formally empty shell has one too.", "Energies are from the Fermi level, and states are counted down to −12 eV, or −17 for Sc 3d, Ga 4s and Ga 4p. A shell may have gaps between its marks, so its centre is a mean and needn't be a level. Weight in a distant band can pull a mark far out, and the centre too.", "Densities of states are of both spins, and are converged to about 5%, except beside narrow peaks and in dips. Those at the Fermi level are averaged over about 0.1 eV, so beside a steep edge they take in its tail.", "The rest of the states lies in shells that aren't named, such as most elements' outer s, or in no orbital, as between the atoms. Most metals' empty p shells aren't projected on, so their neighbours' counts and shares take in part of that weight.", "The d shell of Sc is wide enough to take in part of the neighbours' states, so its weight in the filled states and at the Fermi level can be too high.", "The remaining notes are on the crystal's structure and ground state.", "r²SCAN puts the magnetic metals Cr, Fe and Co too low in energy beside many of their compounds, so one that has been made can seem unstable, most of all where that element is among its competing phases.", "r²SCAN can give a metal moments that are too large, or that the real one lacks, and can choose the wrong order."], "structure": {"cell": {"a": 5.04, "c": 23.978}, "sites": [["Sc", "3a", 0, 0, 0], ["Sc", "6c", 0, 0, 0.1416], ["Fe", "3b", 0, 0, 0.5], ["Fe", "18h", 0.1665, 0.8335, 0.2488], ["Ga", "6c", 0, 0, 0.3328]], "relaxed_in": "r²SCAN", "starting_structure": "a guess, made by putting other elements into a known structure and scaling its cell"}, "values": {"filled_shells": {"Sc 3d": {"electrons_per_atom": 1.9, "centre_eV": -1.57, "lower_mark_eV": -4.1, "upper_mark_eV": -0.3}, "Fe 3d": {"electrons_per_atom": 6.8, "centre_eV": -2.27, "lower_mark_eV": -3.9, "upper_mark_eV": -0.7}, "Ga 4s": {"electrons_per_atom": 1.2, "centre_eV": -6.9, "lower_mark_eV": -9.4, "upper_mark_eV": -2.1}, "Ga 4p": {"electrons_per_atom": 2.6, "centre_eV": -3.31, "lower_mark_eV": -7.0, "upper_mark_eV": -0.6}}, "states_at_the_fermi_level_per_eV_per_atom": 0.57, "mean_states_per_eV_per_atom_in_ranges_from_the_fermi_level": {"−1.5 to 0 eV": 1.18, "−0.3 to 0 eV": 0.74, "0 to 0.3 eV": 0.45, "0 to 1.5 eV": 0.62}, "shares_at_the_fermi_level_percent": {"Fe 3d": 62, "Sc 3d": 15, "Ga 4p": 9, "Ga 4s": 1, "the rest": 13}, "states_at_the_fermi_level_per_eV_per_atom_of_its_element": {"Sc 3d": 0.33, "Fe 3d": 0.6, "Ga 4s": 0.027, "Ga 4p": 0.31}}, "ground_state": {"method": "r²SCAN", "program": "our DFT code", "energy_above_hull_meV_per_atom": 46, "magnetic_order": "ferrimagnetic"}, "notes_on_the_results": {"notes": ["Within 1.5 eV of the Fermi level the density of states, per eV and atom and averaged over about 0.1 eV, is highest (1.75) at −0.90 eV. Within 1.5 eV of the Fermi level it is lowest (0.34) at +0.35 eV."]}, "run_times": {"this_property": ["Our DFT code, r²SCAN single point with density of states (12 atoms, 8×8×8 k-mesh, 15×15×15 k-mesh for the density of states, spin-polarised): 82 s on 16 vCPUs (AMD EPYC)."]}}